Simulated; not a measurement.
{"formula": "Ca6AuGa5", "space_group": "Cmmm", "property": "relaxed structure and formation energy", "method": {"name": "r²SCAN", "program": "dft", "known_error": "On alloys and other crystals with few anions or none in our tests, it missed measured formation enthalpies by 0.05 eV per atom and volumes by 1.5% on average. Its competing phases and elements may have used any of our builds. Put on one zero, their energies agreed within 0.13 meV per atom in nine of ten, but about one magnetic run in fifty ended in another state."}, "notes": ["A learned potential took the relaxation's first steps, and DFT finished it. No distortion of lower symmetry was looked for, except any that an order of spins or orbitals brings, so the crystal may be unstable against one.", "The values with spin–orbit coupling rest on a further run, with no atom moved. All the others leave it out.", "The hull is built from a list of measured and predicted phases of these elements, in the same method. Most of those were relaxed by a learned potential and then loosely by DFT, which in a few left the potential's cell as it was.", "In our tests the cohesive energies of 22 transition metals missed by 0.4 eV per atom on average, and a compound carries its elements' errors in proportion.", "The states at the Fermi level are averaged over about 0.1 eV.", "A label such as Ca1 counts that element's sites, in the structure's order.", "The formation energy is relative to fcc Ca, fcc Au and α-Ga.", "Our list of phases has no other structure of this formula, so none was compared."], "values": {"formation_energy_eV_per_atom": -0.532, "energy_above_hull_meV_per_atom": 56, "cohesive_energy_eV_per_atom": 3.04, "band_gap_eV": 0.0, "states_at_fermi_level_per_eV_per_atom": 0.49, "unenhanced_sommerfeld_coefficient_mJ_per_K2_per_mol_of_atoms": 1.17, "density_g_per_cm3": 4.5, "volume_Å3_per_atom": 24.15, "magnetic_order": "none", "formation_energy_with_spin_orbit_eV_per_atom": -0.532, "band_gap_with_spin_orbit_eV": 0.0, "states_at_fermi_level_with_spin_orbit_per_eV_per_atom": 0.49, "dimensions_of_bonding": 3, "is_polar": false, "nearest_neighbours_Å": {"Ca–Ga": 3.11, "Ca–Au": 3.12}, "neighbours": {"Ca1": "2 Au at 3.13 Å, 6 Ga (2 at 3.17, 2 at 3.20 and 2 at 3.23 Å) and 6 Ca (1 at 3.59, 4 at 3.61 and 1 at 3.70 Å)", "Ca2": "7 Ga at 3.11 to 3.16 Å, 1 Au at 3.12 Å and 6 Ca at 3.61 to 3.70 Å", "Au": "8 Ca (4 at 3.12 and 4 at 3.13 Å) [cube]", "Ga1": "8 Ca (4 at 3.12 and 4 at 3.17 Å) [cube]", "Ga2": "8 Ca (2 at 3.11, 4 at 3.15 and 2 at 3.23 Å)", "Ga3": "8 Ca (4 at 3.15, 2 at 3.16 and 2 at 3.20 Å)"}, "shortest_distances_of_other_pairs_Å": {"Ga–Ga": 3.49, "Au–Ga": 3.65}, "lowest_mixture_of_other_formulas": [{"formula": "CaGa", "space_group": "Cmcm", "share_of_atoms": 0.729, "formation_energy_eV_per_atom": -0.534, "structure_is_from": "the Materials Project"}, {"formula": "Ca5Au4", "space_group": "P2_1/c", "share_of_atoms": 0.188, "formation_energy_eV_per_atom": -0.795, "structure_is_from": "the Materials Project"}, {"formula": "Ca3Ga5", "space_group": "Cmcm", "share_of_atoms": 0.083, "formation_energy_eV_per_atom": -0.588, "structure_is_from": "the Materials Project"}], "energy_above_that_mixture_meV_per_atom": 56}, "structure": {"cell": {"a": 5.135, "b": 15.471, "c": 7.294}, "sites": [["Ca", "4k", 0, 0, 0.2463], ["Ca", "8n", 0, 0.3363, 0.2504], ["Au", "2b", 0.5, 0, 0], ["Ga", "2c", 0.5, 0, 0.5], ["Ga", "4i", 0, 0.1737, 0], ["Ga", "4j", 0, 0.169, 0.5]], "relaxed_in": "r²SCAN", "before_relaxation": {"source": "a calculated one from the Alexandria database", "space_group": "Cmmm", "cell": {"a": 5.163, "b": 15.601, "c": 7.365}, "sites": [["Ca", "4k", 0, 0, 0.2467], ["Ca", "8n", 0, 0.3365, 0.251], ["Au", "2b", 0.5, 0, 0], ["Ga", "2c", 0.5, 0, 0.5], ["Ga", "4i", 0, 0.1751, 0], ["Ga", "4j", 0, 0.1688, 0.5]]}}, "notes_on_the_results": {"notes": ["No moments survive from a start with parallel spins."]}, "run_times": {"relaxation_and_ground_state": ["The learned potential PET-MAD, first guess at the structure, which DFT may not use (12 atoms): 11 s on 4 vCPUs (AMD EPYC).", "r²SCAN single point, 2 runs (12 atoms): 14 s (144 k-points, light settings) and 21 s (45 k-points, spin-polarised) on 4 vCPUs (AMD EPYC).", "r²SCAN single point, 2 runs (12 atoms): 8 s (144 k-points, spin-polarised, light settings) and 12 s (320 k-points) on 16 vCPUs (AMD EPYC).", "r²SCAN relaxation (12 atoms, 144 k-points, 5 steps): 15 s on 16 vCPUs (AMD EPYC).", "r²SCAN single point with band energies (12 atoms, 160 k-points, bands at 152 k-points): 25 s on 16 vCPUs (AMD EPYC).", "r²SCAN single point with density of states (12 atoms, 72 k-points, 576-point k-mesh for the density of states): 20 s on 16 vCPUs (AMD EPYC).", "r²SCAN+SOC single point with density of states (12 atoms, 72 k-points, 576-point k-mesh for the density of states): 45 s on 16 vCPUs (AMD EPYC).", "Together these used 36 vCPU-minutes."]}}